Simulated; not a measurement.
{"material": "amorphous Y₀.₈Si₀.₂O₁.₆ on 4H-SiC", "family": "amorphous insulators on GaN and silicon carbide", "design": {"channel": "4H-SiC", "host": "Y", "guest": "Si", "share": 0.2, "nitrogen": 0}, "what": "one cell of amorphous Y₀.₈Si₀.₂O₁.₆", "formula": "Y32O64Si8", "method": "Quenched from the melt with the learned potential PET-MAD, which also gave the vibrations, and relaxed with its cell in r²SCAN (our DFT code). The gap with vibrations is from one snapshot, so its difference from the gap at rest is noisy. A gap is at Γ. It passes over one filled level for every 20 anions, and up to as many empty ones that are spread over fewer than ten atoms. The optical permittivity is from r²SCAN in VASP.", "check_against_measurements": {"summary": "Barriers for holes were compared with 18 photoemission values from three groups, mostly of simple oxides on GaN. A change of insulator within one group's values was 0.63 eV off, against 1.03 eV for predicting no change, but among the metal oxides alone it was hardly better than predicting no change. Barriers for electrons failed the same check (1.6 eV off, no better than no change), and oxynitrides, the interface's own dipole and the other properties are unchecked.", "properties": {"barrier for holes": {"bar": "missed, with an error in a change of 0.63 eV, where 0.5 was allowed and predicting no change gives 1.03", "least_change_taken_as_resolved": "0.65 eV"}}, "failed": {"barrier for electrons": "an error in a change of 1.63 eV, against a bar of 0.50 and 1.60 for predicting no change"}}, "known_limit": "Against 12 measured cases on GaN and SiC, ten of this method's conduction edges were within about 0.8 eV, as often high as low. MgO's was about 3 eV too low, and that of an oxide of Al and Ti 1.5 eV too high. So a change in the barrier for electrons between insulators was no better than predicting none.", "caveats": ["By our own rule, a cell is partly crystallised if its cations' strongest Bragg peak is over half a perfect crystal's. Glassy ones have 0.15 to 0.4 of it, and some lie between.", "The hybrid's gaps of these glasses can miss those of real films by about 2 eV either way. Silica's is 9.9 eV against a measured 8.9 (Afanas'ev and Stesmans, 2000), and MgO's barriers on GaN are 2.3 eV for holes and 0.1 for electrons, against a measured 1.2 and 2.8 (Supardan and colleagues, 2019)."], "quench_ps": 13.8, "partly_crystallised": false, "density_g_cm3": 4.826, "optical_permittivity_zz": 3.661, "gap_ev": {"r2scan": 4.697, "hse06": 5.692, "dielectric_dependent_pbe0": 6.645, "dielectric_dependent_pbe0_with_vibrations": 6.556}, "cations": {"Si": {"anions_around": 4.0, "median_bond_angstrom": 1.629}, "Y": {"anions_around": 6.906, "median_bond_angstrom": 2.324}}, "largest_force_left_ev_angstrom": 0.031, "structure_from_learned_potential": {"lattice_angstrom": [[11.345, 0.0, 0.0], [0.0, 11.345, 0.0], [0.0, 0.0, 11.345]], "sites_fractional": [["O", 0.4636, 0.5067, 0.6046], ["Y", 0.1383, 0.7028, 0.4436], ["Y", 0.4435, 0.1285, 0.6034], ["Y", 0.849, 0.5937, 0.7823], ["O", 0.5652, 0.0442, 0.4591], ["O", 0.6972, 0.6507, 0.6584], ["O", 0.7091, 0.9495, 0.1977], ["Y", 0.8397, 0.974, 0.8332], ["Si", 0.5179, 0.5983, 0.2307], ["Y", 0.0824, 0.1404, 0.6914], ["O", 0.5275, 0.3607, 0.0475], ["O", 0.8608, 0.7582, 0.1932], ["Y", 0.651, 0.423, 0.6479], ["Y", 0.1384, 0.191, 0.1083], ["O", 0.2063, 0.329, 0.2416], ["O", 0.6099, 0.2613, 0.5569], ["O", 0.4277, 0.5926, 0.1193], ["O", 0.5648, 0.2158, 0.2367], ["Y", 0.6024, 0.5273, 0.9717], ["O", 0.2095, 0.5109, 0.7213], ["Y", 0.8061, 0.6157, 0.3056], ["Si", 0.3342, 0.8395, 0.5667], ["O", 0.4689, 0.7816, 0.5934], ["O", 0.7402, 0.9171, 0.6596], ["O", 0.3286, 0.9725, 0.6148], ["Y", 0.6288, 0.3294, 0.3753], ["O", 0.2404, 0.0911, 0.2539], ["Y", 0.8471, 0.7816, 0.5725], ["O", 0.6466, 0.6149, 0.165], ["Y", 0.1561, 0.4249, 0.8939], ["O", 0.343, 0.8501, 0.0605], ["O", 0.3567, 0.4846, 0.9108], ["Y", 0.6593, 0.2201, 0.0686], ["O", 0.2362, 0.9835, 0.9099], ["O", 0.5794, 0.0821, 0.7404], ["O", 0.7864, 0.14, 0.942], ["O", 0.3483, 0.2583, 0.7114], ["Y", 0.8706, 0.2772, 0.8416], ["O", 0.7694, 0.6523, 0.9537], ["O", 0.813, 0.3175, 0.204], ["O", 0.0218, 0.5777, 0.8835], ["Y", 0.0957, 0.7193, 0.7544], ["Y", 0.5993, 0.8042, 0.7415], ["O", 0.0335, 0.9975, 0.8349], ["Y", 0.2644, 0.6685, 0.0504], ["O", 0.7797, 0.3955, 0.9947], ["Si", 0.011, 0.9514, 0.4546], ["O", 0.8676, 0.8844, 0.01], ["O", 0.5206, 0.1267, 0.9623], ["Si", 0.554, 0.027, 0.8687], ["O", 0.8817, 0.1351, 0.6984], ["O", 0.9731, 0.5994, 0.3902], ["Y", 0.2905, 0.3967, 0.5779], ["O", 0.653, 0.9261, 0.9024], ["O", 0.1836, 0.695, 0.2335], ["O", 0.0349, 0.8435, 0.548], ["O", 0.995, 0.3226, 0.0488], ["O", 0.843, 0.415, 0.6948], ["O", 0.9193, 0.5201, 0.1516], ["Y", 0.3788, 0.6051, 0.7591], ["O", 0.2917, 0.8316, 0.4296], ["O", 0.981, 0.6224, 0.629], ["O", 0.4991, 0.4734, 0.3], ["O", 0.2927, 0.7541, 0.8606], ["O", 0.8666, 0.9633, 0.4472], ["Y", 0.1004, 0.4971, 0.2583], ["Y", 0.4271, 0.1169, 0.3122], ["Y", 0.566, 0.6319, 0.4907], ["Y", 0.6977, 0.811, 0.062], ["O", 0.5034, 0.7062, 0.3217], ["O", 0.2741, 0.2751, 0.0012], ["Si", 0.8944, 0.251, 0.3106], ["Y", 0.434, 0.2965, 0.8782], ["O", 0.2477, 0.7374, 0.6249], ["Si", 0.1009, 0.9456, 0.949], ["O", 0.1171, 0.2976, 0.5702], ["Y", 0.3558, 0.4015, 0.1298], ["O", 0.0585, 0.2746, 0.8204], ["O", 0.0982, 0.8016, 0.963], ["O", 0.0734, 0.0698, 0.5021], ["Si", 0.882, 0.3945, 0.0944], ["Y", 0.9076, 0.9523, 0.1961], ["O", 0.7179, 0.7464, 0.4262], ["Y", 0.6036, 0.8917, 0.346], ["O", 0.7961, 0.2159, 0.4056], ["O", 0.9741, 0.1479, 0.2535], ["O", 0.703, 0.4928, 0.4461], ["O", 0.1831, 0.5024, 0.0803], ["O", 0.4417, 0.941, 0.2631], ["O", 0.9862, 0.3487, 0.3616], ["Y", 0.7412, 0.0926, 0.5602], ["O", 0.0737, 0.0052, 0.0757], ["O", 0.0599, 0.9036, 0.3278], ["O", 0.1793, 0.508, 0.4489], ["Y", 0.9953, 0.4532, 0.5412], ["Y", 0.1552, 0.2124, 0.3941], ["Si", 0.3333, 0.8794, 0.9213], ["O", 0.3451, 0.2281, 0.4573], ["O", 0.596, 0.3995, 0.8225], ["O", 0.9059, 0.7829, 0.7737], ["Y", 0.9445, 0.6958, 0.0282], ["O", 0.4463, 0.9291, 0.8491], ["O", 0.5344, 0.6724, 0.8619], ["Y", 0.2574, 0.8933, 0.2446]]}, "structure_after_r2scan": {"lattice_angstrom": [[10.959, 0.442, 0.079], [0.442, 11.184, 0.049], [0.079, 0.049, 11.511]], "sites_fractional": [["O", 0.4519, 0.5181, 0.5851], ["Y", 0.1435, 0.7023, 0.4348], ["Y", 0.4571, 0.1222, 0.6043], ["Y", 0.8523, 0.5794, 0.792], ["O", 0.5788, 0.0616, 0.4477], ["O", 0.6986, 0.6401, 0.6612], ["O", 0.7387, 0.0317, 0.1898], ["Y", 0.8413, 0.9765, 0.8259], ["Si", 0.5089, 0.5696, 0.2289], ["Y", 0.1283, 0.1403, 0.6779], ["O", 0.544, 0.3434, 0.0157], ["O", 0.7971, 0.784, 0.2052], ["Y", 0.6532, 0.4417, 0.6359], ["Y", 0.1632, 0.1736, 0.0936], ["O", 0.2159, 0.3033, 0.2346], ["O", 0.6138, 0.2606, 0.5739], ["O", 0.4333, 0.569, 0.1083], ["O", 0.5316, 0.2412, 0.228], ["Y", 0.5951, 0.534, 0.9731], ["O", 0.2083, 0.5052, 0.716], ["Y", 0.7864, 0.6131, 0.3068], ["Si", 0.3322, 0.8478, 0.5861], ["O", 0.4689, 0.7924, 0.6299], ["O", 0.7293, 0.9451, 0.6503], ["O", 0.3048, 0.9878, 0.6214], ["Y", 0.5944, 0.3274, 0.3864], ["O", 0.2611, 0.0509, 0.2466], ["Y", 0.8361, 0.7746, 0.5774], ["O", 0.6492, 0.5462, 0.181], ["Y", 0.1571, 0.4221, 0.8969], ["O", 0.3772, 0.8193, 0.06], ["O", 0.3401, 0.4931, 0.9105], ["Y", 0.6717, 0.1995, 0.0812], ["O", 0.2323, 0.981, 0.9607], ["O", 0.5351, 0.1285, 0.7913], ["O", 0.7793, 0.1484, 0.9264], ["O", 0.3334, 0.2508, 0.6989], ["Y", 0.8881, 0.2698, 0.8358], ["O", 0.7397, 0.6706, 0.9396], ["O", 0.8228, 0.3172, 0.1764], ["O", 0.0249, 0.6006, 0.8945], ["Y", 0.0816, 0.7343, 0.7502], ["Y", 0.6159, 0.7842, 0.7737], ["O", 0.0493, 0.9274, 0.8333], ["Y", 0.2554, 0.6541, 0.0458], ["O", 0.8067, 0.4263, 0.9648], ["Si", 0.01, 0.9457, 0.4526], ["O", 0.851, 0.8945, 0.0133], ["O", 0.5309, 0.0695, 0.023], ["Si", 0.5362, 0.0281, 0.8898], ["O", 0.9055, 0.1265, 0.7004], ["O", 0.9632, 0.613, 0.3908], ["Y", 0.2912, 0.3968, 0.57], ["O", 0.6548, 0.931, 0.889], ["O", 0.2128, 0.6794, 0.2494], ["O", 0.025, 0.8401, 0.5521], ["O", 0.0148, 0.3279, 0.0373], ["O", 0.8491, 0.407, 0.69], ["O", 0.9181, 0.5279, 0.1488], ["Y", 0.3762, 0.6032, 0.7556], ["O", 0.3303, 0.8242, 0.4454], ["O", 0.974, 0.6187, 0.6364], ["O", 0.4577, 0.4609, 0.3047], ["O", 0.2628, 0.7644, 0.8696], ["O", 0.8608, 0.9675, 0.4329], ["Y", 0.1062, 0.49, 0.2581], ["Y", 0.4408, 0.1012, 0.3017], ["Y", 0.5335, 0.6631, 0.4843], ["Y", 0.6584, 0.8893, 0.0829], ["O", 0.4887, 0.6927, 0.2994], ["O", 0.2926, 0.2666, 0.9897], ["Si", 0.8939, 0.258, 0.2954], ["Y", 0.4415, 0.3064, 0.8568], ["O", 0.243, 0.7453, 0.6307], ["Si", 0.0919, 0.9365, 0.9667], ["O", 0.1182, 0.291, 0.5549], ["Y", 0.3754, 0.3744, 0.1294], ["O", 0.0824, 0.2603, 0.8165], ["O", 0.0862, 0.8145, 0.047], ["O", 0.0666, 0.0646, 0.4971], ["Si", 0.8921, 0.4052, 0.079], ["Y", 0.9318, 0.96, 0.184], ["O", 0.7025, 0.7497, 0.4366], ["Y", 0.6821, 0.9225, 0.3503], ["O", 0.7864, 0.2292, 0.3855], ["O", 0.9897, 0.1469, 0.2568], ["O", 0.6762, 0.4977, 0.4399], ["O", 0.186, 0.4907, 0.0881], ["O", 0.5194, 0.9238, 0.2424], ["O", 0.9791, 0.3555, 0.3512], ["Y", 0.7707, 0.1122, 0.5589], ["O", 0.0261, 0.0478, 0.0391], ["O", 0.0666, 0.8858, 0.3337], ["O", 0.174, 0.5039, 0.4455], ["Y", 0.9912, 0.4566, 0.5338], ["Y", 0.1587, 0.1964, 0.3837], ["Si", 0.3355, 0.8682, 0.9328], ["O", 0.3581, 0.2157, 0.4508], ["O", 0.5637, 0.4453, 0.7997], ["O", 0.8711, 0.7803, 0.7712], ["Y", 0.9072, 0.7071, 0.0317], ["O", 0.4349, 0.9328, 0.8532], ["O", 0.5012, 0.6831, 0.874], ["Y", 0.3311, 0.8455, 0.2513]]}, "run_times": ["r²SCAN and HSE06 on the channel's crystal in our DFT code (8 atoms): 8 s on 16 vCPUs (Intel Xeon).", "melt, quench and vibrations of the glass with PET-MAD, 6 runs (104 atoms): 2,905 to 3,006 s each on 4 vCPUs (AMD EPYC).", "r²SCAN relaxation of the glass in our DFT code, 6 runs (104 atoms): 149 to 583 s each on 16 vCPUs (AMD EPYC, Intel Xeon).", "levels of the glass in our DFT code, once with HSE06 and twice with dielectric-dependent PBE0, 6 runs (104 atoms): 224 to 432 s each on 16 vCPUs (AMD EPYC, Intel Xeon).", "melt and quench of the insulator on the channel with PET-MAD, 10 runs (271 atoms): 618 to 1,566 s each on 16 vCPUs (AMD EPYC, Intel Xeon).", "r²SCAN relaxation of the stack in our DFT code, 10 runs (367 atoms): 210 to 615 s each on 16 vCPUs (AMD EPYC, Intel Xeon)."]}